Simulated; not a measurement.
{"formula": "Ag3SiS4", "space_group": "Pmn2_1", "property": "orbital make-up of the electronic states", "method": {"name": "r²SCAN, with Löwdin's projections of the states", "program": "our DFT code", "known_error": "In our tests on 61 crystals, our DFT code and VASP agreed within 0.05 eV on a centre and 1 point on a share nine times in ten, but another choice of orbitals often changes a share by 10 to 60% of itself, and typically moves a centre by 0.1 eV, or by 0.3 for an early metal's d and 0.7 for a metal's p."}, "notes": ["Our DFT code projects the states on free atoms' orbitals, made orthogonal by Löwdin's method, and our own script averages over energy, so counts and shares are approximate.", "A shell's centre is the mean energy of the middle 80% of its filled states, over all its element's atoms, and its marks are the means around their 10% and 90% points. Its count includes its share of the bonds, so a formally empty shell has one too.", "Energies are from the Fermi level, and states are counted down to −12 eV, or −17 for Si 3p and S 3p. A shell may have gaps between its marks, so its centre is a mean and needn't be a level. Weight in a distant band can pull a mark far out, and the centre too.", "Densities of states are of both spins, and are converged to about 5%, except beside narrow peaks and in dips. Those at the Fermi level are averaged over about 0.1 eV, so beside a steep edge they take in its tail.", "The rest of the states lies in shells that aren't named, such as most elements' outer s, or in no orbital, as between the atoms. Most metals' empty p shells aren't projected on, so their neighbours' counts and shares take in part of that weight."], "structure": {"cell": {"a": 7.649, "b": 6.711, "c": 6.722}, "sites": [["Ag", "2a", 0, 0.1237, 0], ["Ag", "4b", 0.2547, 0.3211, 0.4964], ["Si", "2a", 0, 0.8209, 0.5249], ["S", "2a", 0, 0.1216, 0.629], ["S", "2a", 0, 0.8122, 0.2098], ["S", "4b", 0.2321, 0.6776, 0.6266]], "relaxed_in": "r²SCAN", "starting_structure": "a calculated one from the Alexandria database"}, "values": {"filled_shells": {"Ag 4d": {"electrons_per_atom": 9.8, "centre_eV": -3.23, "lower_mark_eV": -4.5, "upper_mark_eV": -1.3}, "Si 3p": {"electrons_per_atom": 2.2, "centre_eV": null, "lower_mark_eV": null, "upper_mark_eV": -2.0}, "S 3p": {"electrons_per_atom": 4.8, "centre_eV": -3.0, "lower_mark_eV": -5.7, "upper_mark_eV": -0.4}}, "states_at_the_fermi_level_per_eV_per_atom": 0.69, "mean_states_per_eV_per_atom_in_ranges_from_the_fermi_level": {"−1.5 to 0 eV": 0.84, "−0.3 to 0 eV": 0.87, "0 to 0.3 eV": 0.4, "0 to 1.5 eV": 0.084}, "shares_at_the_fermi_level_percent": {"S 3p": 68, "Ag 4d": 28, "Si 3p": 1, "the rest": 4}, "states_at_the_fermi_level_per_eV_per_atom_of_its_element": {"Ag 4d": 0.51, "Si 3p": 0.041, "S 3p": 0.94}}, "ground_state": {"method": "r²SCAN", "program": "our DFT code", "energy_above_hull_meV_per_atom": 32, "magnetic_order": "none"}, "notes_on_the_results": {"notes": ["Part of Si 3p lies far down, among the s bands, which pull its lower mark down to −13.0 eV, and can pull its centre too, which comes out at −7.13 eV, so neither is given as a value.", "Within 1.5 eV of the Fermi level the density of states, per eV and atom and averaged over about 0.1 eV, is highest (0.97) at −0.90 eV. Within 1.5 eV of the Fermi level it is lowest (0.000) at +1.40 eV."]}, "run_times": {"this_property": ["Our DFT code, r²SCAN single point with density of states (16 atoms, 180 k-points, 900-point k-mesh for the density of states): 97 s on 16 vCPUs (AMD EPYC)."]}}